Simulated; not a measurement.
{"formula": "Al2S3", "space_group": "I4_1/amd", "property": "surface energy and band edges", "of": {"face": "(1 1 2)", "terminations": ["AlS2, with S at 0.65 Å beneath it as cut", "AlS2, with AlS2 at 0.80 Å and S at 1.45 Å beneath it as cut"]}, "method": {"name": "r²SCAN on a slab", "program": "dft"}, "notes": ["The cut breaks 11.4 Al–S (2.27 to 2.51 Å) bonds per nm², for the two new faces together.", "The slab's two sides differ, so its energy and stress are their means, and any pair of numbers is in the order of the terminations.", "The slab is bare and stoichiometric. A learned potential (PET-OMat) chose its cut.", "The remaining notes are on the crystal's structure and ground state.", "The gap in r²SCAN is typically 20 to 30% too narrow, by our tests."], "caution": "Some of these results are doubtful; see the notes after them.", "structure": {"origin_choice": 2, "cell": {"a": 7.049, "c": 29.966}, "sites": [["Al", "8c", 0, 0, 0], ["Al", "8e", 0, 0.25, 0.2047], ["Al", "16h", 0, 0.0204, 0.6683], ["S", "16h", 0, 0.0072, 0.7496], ["S", "16h", 0, 0.013, 0.078], ["S", "16h", 0, 0.0192, 0.4131]], "relaxed_in": "r²SCAN", "starting_structure": "a calculated one from the Materials Project", "slab": {"atoms": 200, "thickness_A": 23.6, "surface_cell": {"a": 9.97, "b": 15.79, "gamma": 90.0}}}, "values": {"mean_surface_energy_J_per_m2": null, "ionisation_energy_eV": null, "electron_affinity_eV": null}, "ground_state": {"method": "r²SCAN", "program": "dft", "energy_above_hull_meV_per_atom": 0, "magnetic_order": "none"}, "notes_on_the_results": {"notes": ["As cut, the slab has an electric field inside, from a polar cut or from charge that passes between its sides, and it wasn't relaxed. Another termination of this face needn't have one. Such a field tilts a slab's levels, and makes its energy depend on its thickness. So its figures are unreliable, and none is given as a value."], "on_the_method": {"known_error": "None applies, since it gives no value."}}, "run_times": {"this_property": ["The learned potential PET-OMat, first guess at the structure, which DFT may not use (40 atoms): 12 s on 4 vCPUs (AMD EPYC).", "The learned potential PET-OMat, screening and relaxations of candidate slabs, 4 runs: from 2.4 min (at most 128 atoms, 1 face) to 11 min (at most 128 atoms, 10 faces) on 16 vCPUs (AMD EPYC), summing to 22 min.", "r²SCAN relaxation in a fixed cell, 8 runs (cell with vacuum): from 12 s (40 atoms, 9 k-points, 4 steps) to 2.2 min (200 atoms, 4 k-points, 6 steps) on 16 vCPUs (AMD EPYC), summing to 10 min.", "r²SCAN single point, 5 runs (40 atoms): from 20 s (4 k-points, cell with vacuum) to 39 s (36 k-points) on 4 vCPUs (AMD EPYC), summing to 2.4 min.", "r²SCAN single point, 14 runs: from 12 s (40 atoms, 45 k-points) to 6.9 min (200 atoms, 24 k-points, cell with vacuum) on 16 vCPUs (AMD EPYC), summing to 23 min.", "r²SCAN single point with band energies, 4 runs (cell with vacuum): from 29 s (80 atoms, 9 k-points, bands at 10 k-points) to 5.3 min (200 atoms, 6 k-points, bands at 14 k-points) on 16 vCPUs (AMD EPYC), summing to 16 min.", "r²SCAN single point with band energies, 2 runs (40 atoms, bands at 1 k-point): 15 s (9 k-points) and 20 s (25 k-points) on 4 vCPUs (AMD EPYC).", "HSE06 single point with band energies (40 atoms, 25 k-points, bands at 1 k-point): 26 s on 32 vCPUs (AMD EPYC).", "HSE06 single point, 4 runs (cell with vacuum): from 25 s (40 atoms, 4 k-points) to 2.8 min (120 atoms, 2 k-points) on 16 vCPUs (AMD EPYC), summing to 8.3 min.", "Together these used 22 vCPU-hours.", "These runs were for 5 cuts of its faces together."]}}